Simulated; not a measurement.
{"film": "amorphous InGaZnO₄ (cooled at 3 K/ps)", "defect": "one added H", "method": "Plane-wave PAW DFT in VASP 6.6.1, with the potentials In_d, Ga_d_GW, Zn, O and H, at 450 eV, in a periodic amorphous cell of about 72 metal atoms, made self-consistent at the one k-point (¼, ¼, ¼). Each run begins with a rough one in PBEsol, which in a charged cell gives a BRMIX warning, as it starts from neutral atoms. Every run is a single point at a structure that r²SCAN relaxed in our DFT code, in a cell that a learned potential had quenched. A defect's structure is a minimum from a search about one site. It needn't be the lowest there, nor its charge the stable one. The cell has one defect for about 100 O, and a uniform background cancels any charge. Its O are matched to the perfect film's by the least movement, which also names any vacant site, and a distance from the defect is from the nearest of that site and its H. r²SCAN and LAK are meta-GGAs, and HSE06 is a screened hybrid. A hyperfine coupling, as ESR or ENDOR sees it, is between the cell's one unpaired electron and a nucleus, with the atoms at rest, scalar relativity and no spin–orbit coupling. It has an isotropic (Fermi contact) part and a dipolar one, and its principal values include both. The core's polarisation is included for O, and left out for the metals. The nuclear g-factors are 5.586 for ¹H, −0.758 for ¹⁷O, 1.231 for ¹¹⁵In, 1.344 for ⁶⁹Ga and 0.350 for ⁶⁷Zn, from PySCF's table. An atom's spin is that within its own sphere, so the atoms' spins add up to less than one, and H's small sphere holds only about 37% of a neutral H atom's. The spread is the share of the atoms over which the spin lies, by the participation ratio of their spins' sizes. The pattern's standard deviation is that in field of all the ESR lines together, resolved splittings included, from the couplings of all the cell's In, Ga and H, taken as those isotopes, over all directions, at a g of 2 and in a much greater field. It isn't one line's width, and where one nucleus gives most of it, ESR may see separate lines. In, Ga and Zn count as bonded to O within 2.65, 2.35 and 2.5 Å, and to H within 2.45, 2.2 and 2.25, and H to O within 1.3.", "film's_making": "The film is modelled by 8 cubic, periodic and stoichiometric cells of 168 atoms, with no surface and no hydrogen of their own. A learned potential cooled each from a melt, at 3 K/ps from 1,900 to 700 K, at no pressure. r²SCAN relaxed the cells to zero pressure, though a cube keeps a shear stress of about 1 GPa, and aged them: it put a vacancy (neutral, and +2) or a proton at each O, or a hydride beside each metal atom, relaxed, undid that and relaxed again, and kept any form that was over 0.04 eV lower with no O–O or metal–metal bond. A wider search can still find lower ones. A sputtered or ALD film isn't made so, and its structure may differ.", "known_errors": "Such a form is almost never the stable one, and many sites have none. Of about 2,100, 99% lay over the mean of the two neighbouring charges in HSE06, and a neutral H atom by 1.7 to 3.2 eV. In eight small radicals in r²SCAN, each element's largest principal values were on average within 3% of those of PySCF with all electrons. In another, whose spin lies in a p orbital of O, r²SCAN's isotropic part there was 50% too large, and HSE06's 4%. At a Zn with spin in its d shell, the core's term that is left out can exceed the isotropic coupling. In six defects' cells in r²SCAN, four k-points moved the largest isotropic coupling by at most 3%, though in three the gap closed, so a larger cell, which wasn't tried, might not hold the electron so. LAK's and HSE06's values are at r²SCAN's structure, and would differ at their own. No second code has repeated a film.", "lab_check": "Against the largest principal values at ten nuclei, of interstitial Zn in ZnSe, H in CaF₂, muonium in MgO and the radicals ZnH, GaO and InO, HSE06's median miss was 5%, with eight within 30%, which passes our bars of 15% and three quarters. r²SCAN's was 5%, and LAK's 6%. But the only Ga and In among them, in GaO and InO, were 46 and 68% too small in HSE06, 30 and 44% in r²SCAN, and 10 and 12% in LAK. We found no measured coupling of a vacancy, or in a film.", "series": "Hyperfine couplings: added H atoms in amorphous InGaZnO₄ (cooled at 3 K/ps)", "cell": {"name": "cell 6, site 120", "atoms_with_no_defect": "In24 Ga24 Zn24 O96", "side_Å": 12.9, "film's_density_g/cm³": 5.88}, "charge": "0", "hydrogen_is": "H on metal", "electrons": "one fewer than O²⁻, OH⁻, H⁻ and H₂ need, as with a neutral H atom or a hole on O", "energy_over_the_mean_of_the_two_neighbouring_charges'_forms_(at_−1,_the_one_that_was_searched_as_H⁻_on_metal)_in_HSE06_in_dft,_which_is_positive_if_this_form_is_never_the_stable_one_eV": 2.21, "spin's_spread": {"r²SCAN": 0.039, "LAK": 0.039, "HSE06": 0.033}, "atom_with_the_most_spin_in_its_sphere": {"r²SCAN": "H 168", "LAK": "H 168", "HSE06": "H 168"}, "nuclei,_which_are_any_H_and_the_atoms_with_the_most_spin_or_contact_density": [{"nucleus": "¹H of atom 168", "neighbours_(and_how_many_O_each_metal_has)": "Zn at 1.69 Å (4 O), Ga at 2.10 Å (4 O); nearest O at 2.20 and 2.25 Å", "spin_in_s,_p_and_d": {"r²SCAN": "0.227 0.001 0.000", "LAK": "0.228 0.001 0.000", "HSE06": "0.254 0.001 0.000"}, "isotropic_coupling_MHz": {"r²SCAN": 882, "LAK": 876, "HSE06": 965}, "principal_values_MHz": {"r²SCAN": [879, 882, 885], "LAK": [874, 876, 879], "HSE06": [962, 966, 969]}}, {"nucleus": "¹⁷O of atom 118", "neighbours_(and_how_many_O_each_metal_has)": "Ga at 1.83 Å (4 O), Zn at 1.94 Å (4 O), In at 2.14 Å (5 O); H at 2.25 Å", "from_the_defect_Å": 2.25, "in_the_perfect_film": "Ga at 1.83 Å (4 O), Zn at 1.95 Å (5 O), In at 2.14 Å (5 O)", "moved_from_there_Å": 0.25, "spin_in_s,_p_and_d": {"r²SCAN": "0.009 0.120 0.000", "LAK": "0.009 0.127 0.000", "HSE06": "0.010 0.120 0.000"}, "isotropic_coupling_MHz": {"r²SCAN": -77, "LAK": -82, "HSE06": -75}, "principal_values_MHz": {"r²SCAN": [-54, -54, -123], "LAK": [-59, -60, -128], "HSE06": [-52, -52, -122]}}, {"nucleus": "¹⁷O of atom 134", "neighbours_(and_how_many_O_each_metal_has)": "Ga at 1.81 Å (4 O), Zn at 1.95 Å (4 O), In at 2.19 Å (6 O); H at 2.20 Å", "from_the_defect_Å": 2.2, "in_the_perfect_film": "Ga at 1.82 Å (4 O), Zn at 1.96 Å (4 O), In at 2.20 Å (6 O)", "moved_from_there_Å": 0.17, "spin_in_s,_p_and_d": {"r²SCAN": "0.004 0.089 0.000", "LAK": "0.005 0.095 0.000", "HSE06": "0.004 0.088 0.000"}, "isotropic_coupling_MHz": {"r²SCAN": -33.8, "HSE06": -30.7}, "principal_values_MHz": {"r²SCAN": [-16.3, -16.5, -68.5], "LAK": [-21.5, -21.7, -74.2], "HSE06": [-13.3, -13.4, -65.3]}}, {"nucleus": "⁶⁷Zn of atom 61", "neighbours": "O at 1.94, 2.00, 2.01 and 2.16 Å; H at 1.69 Å; nearest metal Zn at 2.90 Å", "from_the_defect_Å": 1.69, "in_the_perfect_film": "O at 1.95, 2.05, 2.13, 2.14 and 2.17 Å; nearest metal Ga at 2.82 Å", "moved_from_there_Å": 0.25, "spin_in_s,_p_and_d": {"r²SCAN": "-0.002 0.014 0.081", "LAK": "-0.003 0.011 0.086", "HSE06": "0.000 0.018 0.071"}, "isotropic_coupling_MHz": {"r²SCAN": -12.7, "LAK": -17.4, "HSE06": -8.5}, "principal_values_MHz": {"r²SCAN": [8.7, -14.5, -32.3], "LAK": [4.7, -19.2, -37.9], "HSE06": [-11.8, 13.1, -26.8]}}, {"nucleus": "⁶⁷Zn of atom 48", "neighbours": "O at 1.95, 2.01, 2.06, 2.09 and 2.13 Å; nearest metal Ga at 2.97 Å", "from_the_defect_Å": 4.4, "in_the_perfect_film": "O at 1.89, 1.96, 2.01 and 2.01 Å; nearest metal In at 2.98 Å", "moved_from_there_Å": 0.14, "spin_in_s,_p_and_d": {"r²SCAN": "0.000 0.001 0.008", "LAK": "0.000 0.001 0.008", "HSE06": "0.000 0.001 0.003"}, "isotropic_coupling_MHz": {"r²SCAN": -1.5, "LAK": -0.9, "HSE06": -1.2}, "principal_values_MHz": {"r²SCAN": [0.6, -2.3, -2.7], "LAK": [1.3, -1.8, -2.2], "HSE06": [0.1, -1.7, -1.9]}}, {"nucleus": "⁶⁹Ga of atom 45", "neighbours": "O at 1.81, 1.86, 1.88 and 1.90 Å; H at 2.10 Å; nearest metal Zn at 2.97 Å", "from_the_defect_Å": 2.1, "in_the_perfect_film": "O at 1.82, 1.84, 1.88 and 1.88 Å; nearest metal Ga at 3.08 Å", "moved_from_there_Å": 0.08, "spin_in_s,_p_and_d": {"r²SCAN": "-0.005 -0.007 0.006", "LAK": "-0.006 -0.007 0.005", "HSE06": "-0.006 -0.007 0.006"}, "isotropic_coupling_MHz": {"r²SCAN": -99, "LAK": -99, "HSE06": -108}, "principal_values_MHz": {"r²SCAN": [-95, -99, -101], "LAK": [-95, -100, -102], "HSE06": [-104, -109, -111]}}, {"nucleus": "⁶⁹Ga of atom 27", "neighbours": "O at 1.81, 1.82, 1.83 and 1.87 Å; nearest metal In at 2.97 Å", "from_the_defect_Å": 3.51, "in_the_perfect_film": "O at 1.82, 1.83, 1.83 and 1.88 Å; nearest metal In at 2.97 Å", "moved_from_there_Å": 0.09, "spin_in_s,_p_and_d": {"r²SCAN": "-0.001 0.001 0.002", "LAK": "-0.001 0.000 0.002", "HSE06": "-0.001 0.001 0.002"}, "isotropic_coupling_MHz": {"r²SCAN": -15.4, "LAK": -20.3, "HSE06": -13.6}, "principal_values_MHz": {"r²SCAN": [-10.9, -17.5, -17.9], "LAK": [-15.7, -22.5, -22.8], "HSE06": [-9.3, -15.5, -16.0]}}, {"nucleus": "⁶⁷Zn of atom 71", "neighbours": "O at 1.89, 1.92, 1.95 and 2.08 Å; nearest metal Ga at 3.15 Å", "from_the_defect_Å": 2.8, "in_the_perfect_film": "O at 1.90, 1.93, 1.96 and 2.11 Å; nearest metal In at 3.17 Å", "moved_from_there_Å": 0.06, "spin_in_s,_p_and_d": {"r²SCAN": "-0.001 -0.001 0.001", "LAK": "-0.001 -0.001 0.001", "HSE06": "-0.001 -0.001 0.000"}, "isotropic_coupling_MHz": {"r²SCAN": -4.0, "LAK": -4.3, "HSE06": -3.9}, "principal_values_MHz": {"r²SCAN": [-3.6, -4.1, -4.2], "LAK": [-3.9, -4.4, -4.6], "HSE06": [-3.6, -4.0, -4.1]}}], "ESR_pattern's_standard_deviation_mT": {"whole": {"r²SCAN": 16.4, "LAK": 16.3, "HSE06": 17.9}, "without_the_nucleus_that_adds_most": {"r²SCAN": 4.4, "LAK": 4.5, "HSE06": 4.8}}, "run_times": ["r²SCAN single point with spin, and hyperfine couplings, in VASP (169 atoms): 2,381 s on 16 vCPUs (AMD EPYC).", "LAK single point with spin, and hyperfine couplings, in VASP (169 atoms): 1,990 s on 16 vCPUs (Intel Xeon).", "HSE06 single point with spin, and hyperfine couplings, in VASP (169 atoms): 4,787 s on 32 vCPUs (AMD EPYC)."]}